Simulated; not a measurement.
{"formula": "NbSi2", "space_group": "P6_222", "property": "dilute substitutional solute", "of": {"solute": "B", "on_the_site_of": "Si"}, "method": {"name": "r²SCAN supercell, relaxed in a fixed cell and corrected for its strain", "program": "dft", "known_error": "In pure non-magnetic metals, plain r²SCAN missed 22 measured heats of solution by 0.13 eV on average and up to 0.5, 32 changes of volume by 0.6 Å³ and up to 3.8, with transition metals' the worst, and 18 bindings with a vacancy by 0.07 eV and up to 0.2, and all three heats at saturation were 0.3 to 0.7 eV too high; no compound was checked."}, "notes": ["One atom of B took the place of one of Si in a supercell of 72 atoms that repeats every 9.6 Å, and the atoms were relaxed in the fixed cell."], "values": {"replaces": "Si", "heat_of_solution_from_its_element_eV": 1.36, "chemical_potential_of_the_replaced_atom_for_that_heat_from_its_element_eV": -0.3, "heat_of_solution_at_saturation_eV": 2.0, "change_of_volume_Å3_per_solute_atom": -5.6, "strongest_binding_with_a_neighbouring_vacancy_that_is_not_rare_at_that_chemical_potential_eV": 0.15, "that_vacancy_is_of": "Si"}, "structure": {"cell": {"a": 4.796, "c": 6.579}, "sites": [["Nb", "3c", 0.5, 0, 0], ["Si", "6i", 0.1584, 0.3168, 0]], "relaxed_in": "r²SCAN", "starting_structure": "a measured one from the Crystallography Open Database"}, "ground_state": {"method": "r²SCAN", "program": "dft", "energy_above_hull_meV_per_atom": 0, "magnetic_order": "none"}, "notes_on_the_results": {"notes": ["Its heat of solution on Si is 1.36 eV, counted from α-rhombohedral B (space group R-3m). That is for the growth of the host that favours the solute most, with a chemical potential, counted from the element at 0 K, of −0.30 eV for Si, in equilibrium with solid Nb₅Si₃ from the Materials Project. At saturation the heat on Si is 2.00 eV, with chemical potentials, counted from the elements at 0 K, of −0.44 eV for B and −0.11 eV for Si, in equilibrium with solid Nb₅B₁₂ from our own calculations and solid Nb₂B₃ from the Materials Project. That heat depends on how stable solid Nb₅B₁₂ really is, for which only a predicted structure was used. The higher the heat at saturation, the less dissolves there. The other elements' sites weren't calculated, and may be cheaper.", "Relaxing moves the nearest atoms: 5 Si by 0.08 Å inwards on average; 5 Nb by 0.04 Å inwards on average. The B stays on the site, and as nearest neighbours has 5 Si at 2.43 to 2.82 Å and 5 Nb at 2.55 to 2.81 Å. By the cell's stress and the host's bulk modulus, each atom of B would shrink the crystal by 5.6 Å³, or 39% of a mean atom's volume. For the fixed cell's strain, 0.01 eV has been taken off its energy there. This state has no moments, and no run started with one on the solute.", "Its binding energy with a vacancy of Si at 2.84 Å is 0.15 eV, so they attract. There the B, which is on Si, moves 1.42 Å towards the empty site, which is 50% of the way. With other neighbours it is 0.04 eV for Nb at 2.73 Å, −0.01 eV for Si at 2.56 Å, −0.04 eV for Nb at 2.84 Å and −0.08 eV for Si at 2.63 Å, and no more for the rest. Each is counted from the solute and the vacancy in cells of their own, with every cell corrected for its strain. A lone vacancy takes 2.16 eV on Si and 3.06 eV on Nb, in the growth for which the heat of solution is given. A kind that takes over 0.3 eV more than the cheapest is rare, and its binding doesn't count.", "No site between the atoms was calculated, and B usually prefers one in a metal. Each cell was relaxed again after the B, or a lone vacancy's neighbour, had been pushed 0.3 Å off its place, so that no symmetry could hold it. That gained no more than 0.02 eV. A lower form may still have been missed. Zero-point motion and the entropy of vibrations are left out."]}, "run_times": {"this_property": ["Choice of a supercell: 3 s on 16 vCPUs (AMD EPYC).", "r²SCAN single point, 3 runs (9 atoms, 1,440 k-points): 15 to 34 s each on 4 vCPUs, summing to 69 s.", "r²SCAN single point, 18 runs: from 46 s (71 atoms, 18 k-points, spin-polarised) to 4.4 min (71 atoms, 180 k-points) on 16 vCPUs (AMD EPYC), summing to 35 min.", "r²SCAN relaxation in a fixed cell, 27 runs (18 k-points): from 23 s (71 atoms, 5 steps) to 2.0 min (71 atoms, 12 steps) on 16 vCPUs, summing to 22 min.", "Together these used 15 vCPU-hours.", "Its runs, timed or not, include those on the perfect crystal, but not any shared ones behind its elements' energies and its competing phases."]}}